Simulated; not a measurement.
{"formula": "CoTiO3", "space_group": "R-3", "property": "the gap and the moments in a hybrid functional", "method": {"name": "a hybrid functional, starting from the crystal as relaxed in r²SCAN+U (U = 2.3 eV on Co and 1.4 eV on Ti)", "program": "dft", "settings": {"hybrid": "B3LYP"}, "run_in": "B3LYP", "as_run": ["The DFT code calculated the crystal as relaxed in r²SCAN+U, with no atom moved and in its magnetic order, in B3LYP, which has 20% exact exchange at every range, with parameters fitted to molecules."], "in_general": "Bands and any moments are made self-consistent in the hybrid from the ground state's magnetic order, with atoms held and without spin–orbit coupling. The less a crystal screens, the more exact exchange it needs. In our tests against 125 nonmagnetic solids' measured gaps, HSE06 was mostly nearer where PBE0 gave under 5 eV, which averaged 0.5 too wide. PBE0 was nearer above. Beyond 6.5 eV both fell short. The DFT code gives the levels and the moments, and our own scripts find the band edges among them."}, "notes": ["The DFT code calculated the crystal as relaxed in r²SCAN+U, with no atom moved and in its magnetic order, in B3LYP, which has 20% exact exchange at every range, with parameters fitted to molecules."], "values": {"band_gap_by_B3LYP_in_eV": 3.81}, "structure": {"cell": {"a": 5.08, "c": 13.897}, "sites": [["Co", "6c", 0, 0, 0.1432], ["Ti", "6c", 0, 0, 0.3546], ["O", "18f", 0.0183, 0.3719, 0.9208]], "relaxed_in": "r²SCAN+U (U = 2.3 eV on Co and 1.4 eV on Ti)", "starting_structure": "a measured one from the Crystallography Open Database"}, "notes_on_the_results": {"notes": ["Band gap (B3LYP): 3.81 eV, indirect. The least direct gap is 3.83 eV. That is in the zone of the magnetic cell, which is twice as large as the crystal's primitive cell and folds its bands. r²SCAN+U's own gap is 2.88 eV, and its least direct gap is 2.90 eV.", "Moments in B3LYP: Co 2.57 (2.59 before) μB, with a net moment of 0.00 μB per formula unit."]}, "run_times": {"this_calculation": ["B3LYP single point (20 atoms, 32 k-points, spin-polarised): 63 s on 16 vCPUs (Intel Xeon)."]}}